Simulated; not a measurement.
{"formula": "BaIrPdIn2", "space_group": "P4/nmm", "property": "optical response and colour of a metal", "method": {"name": "r²SCAN", "program": "dft", "known_error": "In our tests on 21 metals, its reflectance near 633 nm missed the measured one by 4 percentage points in the median, but by 19 to 28 in copper, TiN and AuAl₂, and in an earlier test by 38 in VN."}, "notes": ["The spectrum is that of independent particles, without local fields or spin–orbit coupling. The free electrons' damping isn't calculated, but taken as 0.1 eV. The transitions between bands are smeared by 0.1 eV, and their lifetimes, which would smooth peaks and dips, are left out.", "A reflectance is a flat surface's at normal incidence, and the colour is that of its mirror reflection in daylight. They and ε are means over polarisations. The film is free-standing and has that mean ε, and the sunlight is AM1.5G. The sphere is far smaller than the wavelength, and a value for a range is a mean over photon energy.", "The lowest plasmon is taken as the first energy at which ε₁ rises through zero with an ε₂ under 2, or under 5 if that zero is sharp. The strongest peak of energy loss can lie far higher. Over 8 eV ε₁ often grazes zero, so the plasmon can be many eV wide, and another zero could have counted. Its energy hasn't been tested against measurement."], "values": {"unscreened_plasma_energy_of_free_electrons_eV": 4.02, "least_unscreened_plasma_energy_over_polarisations_eV": 3.0, "polarisation_of_plasmon_and_onset": "across c", "lowest_plasmon_eV": 10.51, "interband_onset_eV": null, "reflectance_percent": {"450 nm": 52, "550 nm": 59, "633 nm": 59, "650 nm": 59}, "permittivity_at_633_nm": {"ε1": -6.3, "ε2": 17}, "interband_ε2": {"0.5 eV": 49, "0.75 eV": 34, "1 eV": 31, "1.25 eV": 29, "1.5 eV": 20, "2 eV": 16, "3 eV": 8.1, "5 eV": 3.6}, "plasmonic_quality_−ε1/ε2_at_633_nm": 0.36, "colour_CIELAB": {"L*": 81, "a*": -1, "b*": 6, "C*": 6}, "sunlight_absorbed_by_an_opaque_piece_percent": 39, "daylight_through_a_10_nm_film_percent": 31, "width_of_hyperbolic_range_eV": 0.0, "absorption_of_a_small_sphere_in_water_um2_per_um3": {"400 to 700 nm": 25, "700 to 1350 nm": 6.1}, "mean_interband_ε2_from_800_to_2500_nm": 31}, "structure": {"origin_choice": 2, "cell": {"a": 4.76, "c": 10.652}, "sites": [["Ba", "2c", 0.25, 0.25, 0.2428], ["Ir", "2c", 0.25, 0.25, 0.6266], ["Pd", "2a", 0.75, 0.25, 0], ["In", "2b", 0.75, 0.25, 0.5], ["In", "2c", 0.25, 0.25, 0.8784]], "relaxed_in": "r²SCAN", "starting_structure": "a calculated one from the Open Quantum Materials Database"}, "ground_state": {"method": "r²SCAN", "program": "dft", "energy_above_hull_meV_per_atom": 40, "magnetic_order": "none"}, "notes_on_the_results": {"notes": ["The free electrons' plasma energy is 4.02 eV (4.4 across c and 3.0 along c). The plasmon is given for light polarised across c, where the crystal conducts best. That polarisation's ε₁ first rises through zero at 5.02 eV, but with an ε₂ of 3.6 that is too damped to count as a plasmon. With such a loss a zero counts only if its width is under a fifth of its energy, and this one's width is 4.16 eV. The lowest zero that is sharp, or has little loss, is the plasmon at 10.51 eV. By axis, the lowest plasmons are: none under 8 eV (a zero at 5.02 eV is too damped) across c and 5.44 eV (a zero at 0.48 eV is too damped) along c.", "Up to 8 eV, the mean ε₂ of the transitions between bands has a local peak of 4.9 at 6.4 eV. For light polarised across c, the ε₂ of the transitions between bands is already over 1 at 0.3 eV, the lowest energy that is looked at, so no onset is given. A clear window, in which it stays under 1 just above the plasmon, is looked for only where the plasmon lies under 5 eV.", "Between 0.5 and 5 eV, a small sphere of it in water absorbs with its most prominent peak at 4.96 eV, where its cross-section for each volume is 92 μm² per μm³ and ε is −2.1 + 4.0i for the polarisation that absorbs most. The sphere's plasmon needs ε₁ near −3.5 and a small ε₂.", "From 3.52 eV to 4.20 eV, ε₁ is negative for one polarisation and positive for another, and that is the widest of several such stretches. But to count as hyperbolic it has to be larger in size than ε₂ in both, and no such range is 0.05 eV wide. Within that stretch it comes nearest at 3.68 eV, where ε is −2.6 + 6.4i across c and 0.44 + 5.9i along c."]}, "run_times": {"this_property": ["r²SCAN single point with independent-particle optics (10 atoms, 256 k-points, 128-point k-mesh for the optics, 174 bands, k·p interpolation between the k-points): 2.2 min on 4 vCPUs (AMD EPYC)."]}}